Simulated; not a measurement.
{"formula": "WMn2B4", "space_group": "Immm", "property": "orbital make-up of the electronic states", "method": {"name": "r²SCAN, with Löwdin's projections of the states", "program": "our DFT code", "known_error": "In our tests on 61 crystals, our DFT code and VASP agreed within 0.05 eV on a centre and 1 point on a share nine times in ten, but another choice of orbitals often changes a share by 10 to 60% of itself, and typically moves a centre by 0.1 eV, or by 0.3 for an early metal's d and 0.7 for a metal's p."}, "notes": ["Our DFT code projects the states on free atoms' orbitals, made orthogonal by Löwdin's method, and our own script averages over energy, so counts and shares are approximate.", "A shell's centre is the mean energy of the middle 80% of its filled states, over all its element's atoms, and its marks are the means around their 10% and 90% points. Its count includes its share of the bonds, so a formally empty shell has one too.", "Energies are from the Fermi level, and states are counted down to −12 eV, or −17 for W 5d and B 2p. A shell may have gaps between its marks, so its centre is a mean and needn't be a level. Weight in a distant band can pull a mark far out, and the centre too.", "Densities of states are of both spins, and are converged to about 5%, except beside narrow peaks and in dips. Those at the Fermi level are averaged over about 0.1 eV, so beside a steep edge they take in its tail.", "The rest of the states lies in shells that aren't named, such as most elements' outer s, or in no orbital, as between the atoms. Most metals' empty p shells aren't projected on, so their neighbours' counts and shares take in part of that weight.", "These states are calculated without spin–orbit coupling, which would split W 5d.", "The remaining notes are on the crystal's structure and ground state.", "r²SCAN can give a metal moments that are too large, or that the real one lacks, and can choose the wrong order."], "structure": {"cell": {"a": 3.008, "b": 3.087, "c": 12.868}, "sites": [["W", "2a", 0, 0, 0], ["Mn", "4j", 0.5, 0, 0.1866], ["B", "4i", 0, 0, 0.4287], ["B", "4j", 0.5, 0, 0.3539]], "relaxed_in": "r²SCAN", "starting_structure": "a calculated one from the Materials Project"}, "values": {"filled_shells": {"W 5d": {"electrons_per_atom": 4.9, "centre_eV": -5.15, "lower_mark_eV": -10.6, "upper_mark_eV": -1.2}, "Mn 3d": {"electrons_per_atom": 5.8, "centre_eV": -2.88, "lower_mark_eV": -5.8, "upper_mark_eV": -0.9}, "B 2p": {"electrons_per_atom": 2.6, "centre_eV": -6.3, "lower_mark_eV": -11.1, "upper_mark_eV": -2.9}}, "states_at_the_fermi_level_per_eV_per_atom": 0.3, "mean_states_per_eV_per_atom_in_ranges_from_the_fermi_level": {"−1.5 to 0 eV": 0.34, "−0.3 to 0 eV": 0.29, "0 to 0.3 eV": 0.31, "0 to 1.5 eV": 0.45}, "shares_at_the_fermi_level_percent": {"Mn 3d": 61, "W 5d": 22, "B 2p": 13, "the rest": 3}, "states_at_the_fermi_level_per_eV_per_atom_of_its_element": {"W 5d": 0.46, "Mn 3d": 0.63, "B 2p": 0.07}}, "ground_state": {"method": "r²SCAN", "program": "our DFT code", "energy_above_hull_meV_per_atom": 37, "magnetic_order": "ferromagnetic"}, "notes_on_the_results": {"notes": ["Within 1.5 eV of the Fermi level the density of states, per eV and atom and averaged over about 0.1 eV, is highest (0.63) at −1.40 eV. It stays above half of that from −2.58 to −1.07 eV. Within 1.5 eV of the Fermi level it is lowest (0.24) at −0.50 eV."]}, "run_times": {"this_property": ["Our DFT code, r²SCAN single point with density of states (7 atoms, 12×12×12 k-mesh, 22×22×22 k-mesh for the density of states, spin-polarised): 40 s on 16 vCPUs (AMD EPYC)."]}}